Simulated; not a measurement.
{"fragment": "CH3C(CH2)CH2", "formula": "C4H7", "face": "Ru(10-11)", "about": "Part of a network of reactions for the thermal atomic layer deposition of Ru on itself. The slab was cut from the crystal at rev-vdW-DF2's lattice (a = 2.711, c = 4.276 Å), and is 6.5 Å thick, with its lowest 50% of atoms held. In rev-vdW-DF2 its surface energy is 10% above that of the lowest face that was tried, (0001). In rev-vdW-DF2's tests of this slab with Cl, CO and an adatom, a finer k-mesh than the energies' moved an energy of adsorption by up to 0.02 eV (1.0%), a wider cell (where the site was the same) by 0.008 eV (0.4%), and more held layers by 0.09 eV (4.8%), where the percentages are of those energies' mean size.", "method": "Plane-wave PAW DFT. rev-vdW-DF2 made the structures and vibrations, from starts that learned potentials proposed, and r²SCAN+rVV10, optB88-vdW and RPBE are single points on those structures. optB88-vdW is close kin to rev-vdW-DF2, so their agreement shows little, and RPBE has no dispersion, so it binds large fragments too weakly. A star marks what is adsorbed. Each fragment is alone in its cell on a clean face, where a film that grows is crowded and rough. Energies are electronic, with no zero-point energy unless they say so. The slab is Ru56, with its lowest 28 atoms held, in a cell of 0.93 nm² by 25 Å, with a dipole correction. Its k-mesh is 2×2 shifted for structures and 3×3 for energies, which are extrapolated from a Gaussian smearing of 0.2 eV. Each energy had a search for lower electronic states. rev-vdW-DF2's also tested for a magnet, and the other methods have spin only where it found one. Free molecules and solids were relaxed in rev-vdW-DF2 too, in cells and meshes of their own, and each method has one cutoff for them and the slab. Atoms count as bonded within 1.22 times the sum of their covalent radii plus 0.1 Å, and hollows of different stacking aren't told apart. Wavenumbers are with the slab held still, so by the reduced mass the stretch of a bond to one of its atoms is too low, by up to about half where that atom is much the lighter.", "search": "The learned potential PET-MAD relaxed 112 starts, which were made by docking it at random sites. It then tried 64 changes to the lowest. Another learned potential relaxed 144 more starts. DFT relaxed 5 of the proposed structures.", "known_errors": ["Against 9 binding energies of H, O and small molecules on Ru, Rh and Ir, derived from measurements, the mean absolute error was 0.33 eV (29% of the mean size) in rev-vdW-DF2, 0.49 (43%) in r²SCAN+rVV10, 0.33 (29%) in optB88-vdW and 0.29 (25%) in RPBE. In rev-vdW-DF2, all of them were too strong. RPBE's error is mostly that of NH₃ and two alkanes, which it binds too weakly or not at all. In rev-vdW-DF2, 7 differences between them of over 0.2 eV (0.61 on average) were 25% off, and 100% had the right sign. So rev-vdW-DF2 missed our pass mark (0.2 eV and 25%, with differences under 50% off and 85% right in sign). Trends between faces are barely tested. No measured case had a halogen, a precursor or a large ligand, or was on Mo or a compound.", "A random 75 early fragments were searched again, about three times as hard and from another seed. In rev-vdW-DF2 that found a state over 0.1 eV lower (3% of a mean formation energy) in 6 of them, by at most 0.8 eV. The larger ones among them had had about 50 to 65 starts on PET-MAD, where later ones have 112."], "first_starts_that_became_something_else_on_PET-MAD": {"cyclo[C(CH3)CH2CH2]*": 1}, "formation_energy_eV": {"reaction": "4 CH4(g) → CH3C(CH2)CH2* + 4.5 H2(g)", "rev-vdW-DF2": 1.75, "r²SCAN+rVV10": 1.85, "optB88-vdW": 1.93, "RPBE": 3.47, "range": "1.72 eV, 76% of their mean size (0.18 eV without RPBE)", "signs": "agree"}, "in_rev-vdW-DF2": {"bonded": "C to 3 Ru (×2); H to 1 Ru (×2); C to 1 Ru", "bonds_to_the_slab_Å": {"C1–Ru(s)": [2.29, 2.32, 2.46], "H2–Ru(s)": [2.0], "C4–Ru(s)": [2.12], "C5–Ru(s)": [2.29, 2.32, 2.47], "H6–Ru(s)": [2.01]}, "own_bonds_Å": {"C1–H2": 1.15, "C1–C4": 1.46, "C4–C5": 1.46, "C5–H6": 1.15, "C4–C8": 1.5}, "bader_charge_e": -0.43, "bader_charges_e": {"C1": -0.28, "C4": -0.08, "C5": -0.28, "C8": 0.04}, "work_function_eV": {"clean": 5.2, "with_it": 4.28}, "d_band_centre_of_the_bonded_atoms_when_clean_eV": -1.38, "largest_move_of_a_slab_atom_Å": 0.09, "wavenumbers_cm-1": "95 105 177 185 205 268 304 433 456 491 608 638 778 938 966 984 999 1013 1063 1210 1234 1301 1337 1354 1423 1428 2418 2436 2855 2867 2908 2987 3022", "poses_and_their_eV_above_it_on_the_structures_mesh": [["C to 2 Ru (×3); H to 1 Ru (×2)", -0.03], ["C to 3 Ru (×2); H to 1 Ru (×2); C to 1 Ru", 0.0], ["C to 2 Ru (×2); C to 1 Ru", 0.17], ["C to 2 Ru; H to 1 Ru; C to 1 Ru (×2)", 0.17]], "structure_Å": "C1 0.00 0.00 1.68; H2 -1.15 0.01 1.74; H3 0.38 0.91 2.19; C4 0.62 -1.25 2.12; C5 -0.01 -2.50 1.69; H6 -1.16 -2.50 1.75; H7 0.36 -3.41 2.20; C8 1.71 -1.25 3.15; H9 2.34 -2.15 3.05; H10 1.27 -1.25 4.16; H11 2.35 -0.37 3.04; Ru(s) -1.22 0.13 -0.25; Ru(s) 1.01 1.51 0.02; Ru(s) 1.07 -1.25 0.05; Ru(s) -1.22 -2.63 -0.25; Ru(s) 1.01 -4.01 0.02"}, "run_times": ["a search for a fragment's poses with the learned potential PET-MAD (67 atoms): 327 s on 16 vCPUs (Intel Xeon).", "relaxations with a learned potential, and not DFT (67 atoms): 19 s on one shared H100.", "rev-vdW-DF2 relaxation of a slab, 6 runs (56 to 67 atoms): 27 to 125 s each on 16 vCPUs (AMD EPYC).", "rev-vdW-DF2 single point on a slab, with a search for lower electronic states, 4 runs (56 to 67 atoms): 19 to 561 s each on 16 vCPUs (AMD EPYC, Intel Xeon).", "r²SCAN+rVV10 single point on a slab, with a search for lower electronic states, 2 runs (56 to 67 atoms): 107 to 140 s each on 16 vCPUs (AMD EPYC).", "optB88-vdW single point on a slab, with a search for lower electronic states, 2 runs (56 to 67 atoms): 52 to 68 s each on 16 vCPUs (AMD EPYC, Intel Xeon).", "RPBE single point on a slab, with a search for lower electronic states, 2 runs (56 to 67 atoms): 29 to 32 s each on 16 vCPUs (AMD EPYC).", "rev-vdW-DF2 force constants of an adsorbate by finite differences in the DFT code, 2 runs (67 atoms): 560 to 581 s each on 16 vCPUs (AMD EPYC, Intel Xeon)."]}